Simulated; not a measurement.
{"material": "Fm-3m YH₂(111) on R-3m Sb(0001)", "family": "joints between two conductors", "design": {"substrate": "Sb", "film": "YH2", "fit": 1}, "method": "One abrupt interface between two stoichiometric slabs in vacuum, at 0 K, with the film strained to the substrate. Indices are on the axes of each space group's standard setting. Each crystal was relaxed beforehand in r²SCAN+rVV10 in VASP. The learned potential PET-MAD ranked its faces and endings, and with D3 chose the arrangement, and but for magnetic metals and some other magnets set the film's thinning and inner displacements and each slab's far face, which DFT holds as they are. r²SCAN+rVV10 in our DFT code (PAW, 480 eV, dipole correction) relaxed up to 6 Å on each side of the interface, and the same atoms of each slab alone, for up to three pairs of endings. The values are those of the pair with the highest work of separation less the cost of its two cuts, which is the potential's less what the bare slabs gain in DFT.", "check_against_measurements": {"summary": "The works were compared with published values for 30 pairs. The 6 pairs of solid elements, whose values rest on estimated surface energies, were 0.27 J/m² off (root mean square), but the 24 of a metal on a carbide, nitride or boride, mostly measured as liquid drops and then raised by 28% (the median by which the solid metals' calculated surface energies exceed their liquids' measured surface tensions), were 1.3 J/m² too high on average, and their differences hardly beat predicting none (1.15 against 1.26 J/m²). The work functions of 41 faces, nearly all of elements, were 0.31 eV off, and 0.11 eV too low on average. Works between other compounds, and the distance, are unchecked. About a fifth of the library was added after this comparison: most of its magnets, ordered alloys and semimetals, every crystal of over 24 atoms, and those with Pr, Nd or a noble gas.", "properties": {"work of separation": {"bar": "missed, with an error in a change of 1.18 J/m², against a bar of 0.45 and 1.44 for predicting no change", "least_change_taken_as_resolved": "1.45 J/m²"}, "contact potential": {"bar": "missed, with an error in a change of 0.41 eV, against a bar of 0.30 and 0.82 for predicting no change", "least_change_taken_as_resolved": "0.45 eV"}}}, "warnings": ["Nothing tests how far the two crystals would react in time, or whether this interface could be grown. Other faces, endings or oxygen contents can give very different values."], "caution": "Some of these results are doubtful; see the notes after them.", "substrate": {"formula": "Sb", "space_group": "R-3m", "lattice_lengths_A": [4.33, 4.33, 11.337], "face": "(0001)", "cells_in_the_ending": 1, "outer_planes_before_relaxing": "Sb, Sb at 1.5 Å", "bare_work_function_eV": 4.28}, "film": {"formula": "YH2", "space_group": "Fm-3m", "lattice_lengths_A": [5.192, 5.192, 5.192], "face": "(111)", "cells_in_the_ending": 1, "outer_planes_before_relaxing": "H, Y at 0.7 Å, H at 1.5 Å, H at 3.0 Å", "on_the_relaxed_bare_face": "each element's outermost atom lies at a depth of 0.0 Å for H and 0.9 Å for Y", "note": "The lattice lengths are the unstrained crystal's, and the bare levels the strained film's.", "bare_work_function_eV": 2.85}, "fit": "4 cells of YH₂(111) on 3 of Sb(0001), with [1-10] along [10-10], in 48.7 Å² and 72 atoms; the film is strained by +2.1% and +2.1% in the plane and −0.6% along its normal", "values": {"work_of_separation_J_per_m2": 0.8, "shortest_distance_across_A": 3.04, "contact_potential_eV": -1.43}, "standard_errors": {}, "definitions": {"work_of_separation_J_per_m2": "The energy to part the interface into two relaxed slabs, with the film still strained.", "shortest_distance_across_A": "The shortest distance between an atom of the substrate and one of the film.", "contact_potential_eV": "The film's work function less the substrate's, on the bare faces that join."}, "search": ["the learned potential PET-MAD, with D3's dispersion, relaxed 32 placings, and has a work of separation of 1.19 J/m² for this one", "Sb ends, before relaxing and in one cell of its face, in Sb, Sb at 1.5 Å", "YH₂ ends, before relaxing and in one cell of its face, in H, Y at 0.7 Å, H at 1.5 Å, H at 3.0 Å"], "other_endings": [], "bonding": "shortest distance across 3.04 Å (Y–Sb, the film's atom first); contacts within 1.17 times their covalent radii and 0.7 Å of both atoms' shortest: Y–Sb 14.4 per nm² at 3.04–3.56 Å", "structure": {"cell_A": [[0.0, 7.499, 0.0], [-6.494, -3.75, 0.0], [0.0, 0.0, 38.4]], "symbols": "Sb Sb Sb Sb Sb Sb Sb Sb Sb Sb Sb Sb Sb Sb Sb Sb Sb Sb Sb Sb Sb Sb Sb Sb H Y H H Y H H Y H H Y H H Y H H Y H H Y H H Y H H Y H H Y H H Y H H Y H H Y H H Y H H Y H H Y H", "substrate_atoms": 24, "positions_from_the_learned_potential_A": [[-4.33, 0.01, 6.55], [-2.16, 1.25, 8.05], [-4.32, 2.5, 10.37], [-2.16, 3.75, 11.86], [-2.16, 1.25, 14.12], [-4.29, 2.5, 15.63], [-4.35, -0.02, 17.74], [-2.17, 1.24, 19.09], [-6.49, -3.74, 6.55], [-4.33, -2.49, 8.05], [-6.49, -1.25, 10.37], [-4.33, -0.0, 11.86], [-4.33, 5.0, 14.12], [-0.02, 2.44, 15.64], [-6.47, 3.74, 17.75], [-4.35, -2.5, 19.32], [-2.16, 3.75, 6.55], [-6.49, 1.25, 8.05], [-2.16, -1.25, 10.37], [-0.0, 7.5, 11.86], [-6.49, 1.25, 14.12], [-2.21, -1.21, 15.64], [-2.17, 3.78, 17.77], [-0.02, 4.97, 19.56], [-1.13, 6.84, 31.85], [-2.22, 4.96, 30.95], [-0.06, 4.96, 30.32], [-2.22, 4.95, 28.76], [-0.06, 4.95, 28.02], [-1.14, 6.83, 27.29], [-0.06, 4.95, 25.74], [-1.15, 6.83, 25.06], [-2.22, 4.95, 24.26], [-1.17, -0.63, 22.8], [-2.22, 4.94, 22.01], [-0.06, 4.95, 22.69], [-1.13, 3.09, 31.85], [-2.22, 1.21, 30.95], [-0.06, 1.21, 30.32], [-2.22, 1.2, 28.76], [-0.06, 1.2, 28.02], [-1.14, 3.08, 27.29], [-0.05, 1.2, 25.76], [-1.14, 3.07, 25.06], [-2.22, 1.2, 24.37], [-1.17, 3.03, 22.8], [-2.22, 1.2, 22.12], [-0.06, 1.2, 21.55], [-4.38, 4.96, 31.85], [-5.47, 3.08, 30.95], [-3.31, 3.08, 30.32], [-5.47, 3.08, 28.76], [-3.31, 3.07, 28.02], [-4.39, 4.95, 27.29], [-3.31, 3.08, 25.76], [-4.39, 4.95, 25.04], [-5.48, 3.08, 24.27], [-4.38, 4.95, 22.78], [-5.48, 3.08, 22.02], [-3.31, 3.07, 21.54], [-4.38, 1.21, 31.85], [-5.47, -0.67, 30.95], [-3.31, -0.67, 30.32], [-5.47, -0.67, 28.76], [-3.31, -0.68, 28.02], [-4.39, 1.2, 27.29], [-3.31, -0.68, 25.76], [-4.39, 1.2, 25.06], [-5.47, -0.67, 24.27], [-4.34, 1.2, 22.81], [-5.46, -0.67, 22.01], [-3.3, -0.67, 21.54]], "relaxed_positions_A": [[-4.33, 0.01, 6.55], [-2.16, 1.25, 8.05], [-4.32, 2.5, 10.37], [-2.16, 3.75, 11.86], [-2.16, 1.25, 14.12], [-4.31, 2.5, 15.62], [-4.35, -0.01, 17.77], [-2.16, 1.23, 19.12], [-6.49, -3.74, 6.55], [-4.33, -2.49, 8.05], [-6.49, -1.25, 10.37], [-4.33, 0.0, 11.86], [-4.33, 5.0, 14.12], [-0.01, 2.44, 15.66], [-6.47, 3.72, 17.78], [-4.36, -2.49, 19.28], [-2.16, 3.75, 6.55], [-6.49, 1.25, 8.05], [-2.16, -1.25, 10.37], [0.0, 7.5, 11.86], [-6.49, 1.25, 14.12], [-2.21, -1.22, 15.66], [-2.14, 3.8, 17.83], [-0.05, 4.92, 19.7], [-1.13, 6.83, 31.85], [-2.22, 4.95, 30.95], [-0.06, 4.95, 30.32], [-2.22, 4.95, 28.76], [-0.06, 4.94, 28.02], [-1.14, 6.82, 27.29], [-0.06, 4.95, 25.76], [-1.16, 6.84, 25.08], [-2.22, 4.95, 24.29], [-1.16, -0.64, 22.8], [-2.23, 4.93, 22.06], [-0.06, 4.95, 22.76], [-1.13, 3.08, 31.85], [-2.22, 1.2, 30.95], [-0.06, 1.2, 30.32], [-2.22, 1.2, 28.76], [-0.06, 1.2, 28.02], [-1.14, 3.07, 27.29], [-0.05, 1.2, 25.77], [-1.15, 3.05, 25.08], [-2.22, 1.2, 24.37], [-1.16, 3.04, 22.81], [-2.22, 1.2, 22.16], [-0.07, 1.2, 21.59], [-4.38, 4.96, 31.85], [-5.47, 3.08, 30.95], [-3.31, 3.08, 30.32], [-5.47, 3.07, 28.76], [-3.31, 3.07, 28.02], [-4.39, 4.95, 27.29], [-3.31, 3.08, 25.77], [-4.39, 4.95, 25.05], [-5.47, 3.07, 24.28], [-4.39, 4.94, 22.81], [-5.49, 3.08, 22.06], [-3.31, 3.06, 21.58], [-4.38, 1.21, 31.85], [-5.47, -0.67, 30.95], [-3.31, -0.67, 30.32], [-5.47, -0.67, 28.76], [-3.31, -0.68, 28.02], [-4.39, 1.2, 27.29], [-3.31, -0.69, 25.77], [-4.37, 1.2, 25.08], [-5.47, -0.68, 24.29], [-4.35, 1.2, 22.8], [-5.46, -0.68, 22.06], [-3.29, -0.67, 21.59]], "largest_force_eV_per_A": 0.044}, "notes_on_the_results": {"warnings": ["Sb has few states at its Fermi level, which its faces, strain or doping can therefore move, and it's calculated without spin–orbit coupling.", "The joined cell has rearranged, moving an atom of H in YH₂ by 1.4 Å, and another search could end elsewhere."]}, "run_times": ["structure search with the learned potential PET-MAD and D3 (72 atoms): 102 s on 16 vCPUs (AMD EPYC).", "r²SCAN+rVV10 relaxation of a slab in our DFT code, 3 runs (24 to 72 atoms): 55 to 184 s each on 16 vCPUs (Intel Xeon).", "r²SCAN+rVV10 single point of a slab in our DFT code, 3 runs (24 to 72 atoms): 118 to 398 s each on 16 vCPUs (Intel Xeon)."]}